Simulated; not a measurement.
{"title": "Pt dissolved in HfN", "series": ["Guests in HfN, between the sites", "Guests in HfN, on the Hf site", "Guests in HfN, on the N site", "Pt in conducting nitrides, between the sites", "Pt in conducting nitrides, on a metal's site", "Pt in conducting nitrides, on a non-metal's site"], "method": "Plane-wave PAW DFT in our DFT code, in a neutral periodic cell of the ideal crystal, of fixed size, at 0 K, with no zero-point energy or spin–orbit coupling. The learned potential PET-OMat-S 1.0 proposed starting structures, and gives none of the values. r²SCAN relaxed them with quicker settings: a 2×2×2 k-mesh, a smearing of 0.2 eV, coarser grids, larger cores for a host's late metals, and plane waves that fade out around 390 eV. r²SCAN's energies are single points at those structures, on a 6×6×6 mesh (interpolated from a coarser one) with that cutoff at 570 eV and a search for lower electronic and magnetic states, and are extrapolated from a smearing of 0.1 eV to none. PBEsol, RPBE and optB86b-vdW gave single points on the coarse mesh, with spin only where r²SCAN has moments and with those structures stretched to each one's own lattice, and take r²SCAN's correction for the mesh.", "definitions": "A solution energy is that of putting one guest atom in the crystal, and is positive where that costs energy. The guest comes from face-centred cubic Pt. A removed host atom goes to a reservoir at either of two limits. Each is where the host meets that pure element (hexagonal close-packed Hf; N₂ gas) or, if that comes first, where the other element's vacancies cost nothing. Each method has its own limits, which are named as in r²SCAN. These are outer bounds, which ignore antisites, the host's other compounds and any that the guest would form. A relaxation volume is by how much the defect would swell a free crystal, from the cell's pressure. The strain energy is roughly what that swelling would take off the solution energy, and hasn't been taken off. A route's highest saddle includes the making of any vacancy, and so is its activation energy in equilibrium, along its easiest direction. Routes and sites that aren't listed aren't compared, and may be lower.", "known_errors": "These solution energies haven't been checked against measurements. Interstitials' barriers in compounds haven't been checked against measurements. In compounds, activation energies were on average 51% off the measured ones, and 9 of 10 were too high. That misses our mark for the values. In tests, a final mesh 1.6 times as dense moved 9 solution energies by 0.03 eV on average (0.9% of their size, and 0.06 eV at most). Cells of twice the size moved 15 solution energies by 0.05 eV on average (1.4% of their size, and 0.19 eV at most). VASP in our DFT code's place moved 9 solution energies by 0.01 eV on average (0.3% of their size, and 0.03 eV at most).", "host": {"name": "HfN", "structure": "rock salt", "space_group": "Fm-3m (225)", "r²SCAN lattice constants, Å": [4.526, 4.526, 4.526], "r²SCAN bulk modulus, GPa": 282, "supercell": "128 sites, at least 12.8 Å from their images", "formation energy, eV per atom": {"r²SCAN": -1.88, "PBEsol": -1.88, "RPBE": -1.46, "optB86b-vdW": -1.88}, "r²SCAN mean Bader charges, e": {"Hf": 2.02, "N": -2.02}, "r²SCAN chemical potentials, in eV from the pure elements'": {"Hf-rich (where N vacancies cost nothing)": {"Hf": -0.43, "N": -3.33}, "N-rich (where Hf vacancies cost nothing)": {"Hf": -1.31, "N": -2.44}}}, "sites": {"on the Hf site": {"solution energy, eV": {"against pure Hf": {"r²SCAN": 4.62, "PBEsol": 5.26, "RPBE": 4.37, "optB86b-vdW": 5.0}, "Hf-rich (where N vacancies cost nothing)": {"r²SCAN": 4.2, "PBEsol": 4.91, "RPBE": 4.0, "optB86b-vdW": 4.68}, "N-rich (where Hf vacancies cost nothing)": {"r²SCAN": 3.31, "PBEsol": 3.01, "RPBE": 3.23, "optB86b-vdW": 3.02}}, "agreement": "r²SCAN, PBEsol, RPBE and optB86b-vdW put its value against pure Hf from 4.37 to 5.26 eV, a spread of 19% of r²SCAN's value.", "in r²SCAN": {"guest's nearest atoms' distances, Å": {"N": [2.06, 2.06, 2.56, 2.56], "Hf": [2.57]}, "guest's Bader charge, e": -0.17, "guest's Bader volume, Å³": 17.1, "guest's moment, μB": 0.0, "relaxation volume, Å³": 6.3, "those distances in the perfect crystal, Å": {"N": [2.26, 2.26, 2.26, 2.26, 2.26, 2.26]}, "guest's distance from the site, Å": 0.77, "largest move of a host atom, Å": 0.27, "strain energy of the fixed cell, eV": 0.02, "atoms around the guest (x y z from it, Å)": "N -1.95 -0.01 -0.67; N 0.67 0.01 1.95; N 0.59 -2.42 -0.59; N 0.59 2.42 -0.58; Hf -1.82 0.00 1.82; Hf 0.54 -2.25 1.68; Hf -1.68 2.25 -0.54; Hf -1.69 -2.25 -0.54; Hf 0.54 2.25 1.69; N 0.56 0.00 -2.92; N 2.92 0.00 -0.56; Hf -1.66 0.00 -2.82; Hf 2.82 0.00 1.67; N -1.73 -2.27 1.73; N -1.73 2.27 1.73"}}, "on the N site": {"solution energy, eV": {"against pure N": {"r²SCAN": 6.16, "PBEsol": 6.38, "RPBE": 5.29, "optB86b-vdW": 6.23}, "Hf-rich (where N vacancies cost nothing)": {"r²SCAN": 2.83, "PBEsol": 2.98, "RPBE": 2.75, "optB86b-vdW": 2.78}, "N-rich (where Hf vacancies cost nothing)": {"r²SCAN": 3.71, "PBEsol": 4.88, "RPBE": 3.52, "optB86b-vdW": 4.44}}, "agreement": "r²SCAN, PBEsol, RPBE and optB86b-vdW put its value against pure N from 5.29 to 6.38 eV, a spread of 18% of r²SCAN's value.", "in r²SCAN": {"guest's nearest atoms' distances, Å": {"Hf": [2.48, 2.48, 2.48, 2.48, 2.48, 2.48]}, "guest's Bader charge, e": -1.94, "guest's Bader volume, Å³": 21.0, "guest's moment, μB": 0.0, "relaxation volume, Å³": 17.7, "those distances in the perfect crystal, Å": {"Hf": [2.26, 2.26, 2.26, 2.26, 2.26, 2.26]}, "guest's distance from the site, Å": 0.0, "largest move of a host atom, Å": 0.21, "strain energy of the fixed cell, eV": 0.19, "atoms around the guest (x y z from it, Å)": "Hf 2.48 0.00 0.00; Hf 0.00 2.48 0.00; Hf 0.00 0.00 2.48; Hf 0.00 -2.48 0.00; Hf -2.48 0.00 0.00; Hf 0.00 0.00 -2.48; N 0.00 2.30 2.30; N 2.30 2.30 0.00; N 2.30 0.00 2.30; N -2.30 0.00 -2.30; N -2.30 -2.30 0.00; N 0.00 -2.30 -2.30; N -2.30 2.30 0.00; N -2.30 0.00 2.30; N 0.00 2.30 -2.30; N 0.00 -2.30 2.30; N 2.30 0.00 -2.30; N 2.30 -2.30 0.00"}}, "added, as an interstitial": {"solution energy, eV": {"r²SCAN": 8.59, "PBEsol": 9.04, "RPBE": 8.14, "optB86b-vdW": 8.75}, "agreement": "r²SCAN, PBEsol, RPBE and optB86b-vdW put it from 8.14 to 9.04 eV, a spread of 10% of r²SCAN's value.", "in r²SCAN": {"form": "The guest is on a site of N, 0.12 Å from its centre. An atom of N lies off the sites, 2.0 Å from the guest.", "guest's nearest atoms' distances, Å": {"N": [2.0], "Hf": [2.43, 2.43, 2.43, 2.56, 2.56, 2.56]}, "guest's Bader charge, e": -1.53, "guest's Bader volume, Å³": 19.4, "guest's moment, μB": 0.0, "relaxation volume, Å³": 28.8, "atoms around the guest (x y z from it, Å)": "N -1.15 -1.15 -1.15; Hf -0.05 -0.05 2.43; Hf 2.43 -0.05 -0.05; Hf -0.05 2.43 -0.05; Hf -0.07 -0.07 -2.55; Hf -0.07 -2.55 -0.07; Hf -2.55 -0.07 -0.07; N 2.25 2.25 -0.06; N 2.25 -0.06 2.25; N -0.06 2.25 2.25; N -2.37 -0.07 2.21; N -0.07 -2.37 2.21; N -0.07 2.21 -2.37; N 2.21 -2.37 -0.07; N -2.37 2.21 -0.07; N 2.21 -0.07 -2.37", "strain energy of the fixed cell, eV": 0.49}}}, "compared": {"Hf-rich (where N vacancies cost nothing)": {"lowest of these sites": {"r²SCAN": "N site", "PBEsol": "N site", "RPBE": "N site", "optB86b-vdW": "N site"}, "each route's highest saddle over the guest on its lowest site, or in a pair with a vacancy where that lies lower, eV": {"as an interstitial": {"r²SCAN": 8.24, "PBEsol": 8.24, "RPBE": 7.68, "optB86b-vdW": 8.25}, "by Hf vacancies": {"r²SCAN": 5.27, "PBEsol": 6.82, "RPBE": 4.74, "optB86b-vdW": 6.51}, "by N vacancies": {"r²SCAN": 3.32, "PBEsol": 3.44, "RPBE": 3.11, "optB86b-vdW": 3.37}}, "such a pair's depth under the lowest site, with its vacancy paid for and with no clusters, eV": {"on N sites": {"r²SCAN": 0.07, "PBEsol": 0.03, "RPBE": 0.05, "optB86b-vdW": 0.06}}, "lowest of these routes": {"r²SCAN": "by N vacancies", "PBEsol": "by N vacancies", "RPBE": "by N vacancies", "optB86b-vdW": "by N vacancies"}}, "N-rich (where Hf vacancies cost nothing)": {"lowest of these sites": {"r²SCAN": "Hf site", "PBEsol": "Hf site", "RPBE": "Hf site", "optB86b-vdW": "Hf site"}, "each route's highest saddle over the guest on its lowest site, or in a pair with a vacancy where that lies lower, eV": {"as an interstitial": {"r²SCAN": 8.38, "PBEsol": 8.78, "RPBE": 7.79, "optB86b-vdW": 8.59}, "by Hf vacancies": {"r²SCAN": 3.64, "PBEsol": 3.56, "RPBE": 3.32, "optB86b-vdW": 3.53}, "by N vacancies": {"r²SCAN": 5.22, "PBEsol": 7.78, "RPBE": 4.75, "optB86b-vdW": 7.03}}, "such a pair's depth under the lowest site, with its vacancy paid for and with no clusters, eV": {"on Hf sites": {"r²SCAN": 0.69, "PBEsol": 0.6, "RPBE": 0.65, "optB86b-vdW": 0.63}}, "lowest of these routes": {"r²SCAN": "by Hf vacancies", "PBEsol": "by Hf vacancies", "RPBE": "by Hf vacancies", "optB86b-vdW": "by Hf vacancies"}}}, "run_times": ["r²SCAN relaxation of the perfect supercell, in our DFT code (128 atoms): 129 s on 16 vCPUs (AMD EPYC).", "r²SCAN single points at the full cutoff, on the fine mesh with a search for lower electronic states, and on the coarse mesh, in our DFT code, 5 runs (128 to 129 atoms): 58 to 60 s each on one H100.", "single points in PBEsol, RPBE, optB86b-vdW, in our DFT code, 4 runs (128 to 129 atoms): 234 to 1,862 s each on 8 vCPUs (AMD EPYC, Intel Xeon).", "relaxations of a reference crystal or molecule in each functional, in our DFT code, 8 runs (1 to 2 atoms): 7 to 40 s each on 8 vCPUs (AMD EPYC, Intel Xeon).", "a search for single sites' forms with the learned potential PET-OMat-S 1.0, which only proposes structures, 2 runs (128 atoms): 127 to 161 s each on 4 vCPUs (AMD EPYC, Intel Xeon).", "r²SCAN relaxations of one site, in our DFT code, 2 runs (128 atoms): 183 to 588 s each on 8 vCPUs (AMD EPYC).", "r²SCAN single points at the full cutoff, on the fine mesh with a search for lower electronic states, and on the coarse mesh, in our DFT code, 2 runs (128 to 129 atoms): 729 to 2,874 s each on 32 vCPUs (AMD EPYC, Intel Xeon).", "a search for forms and paths with the learned potential PET-OMat-S 1.0, which only proposes structures (129 atoms): 1,474 s on 8 vCPUs (AMD EPYC).", "a stretch of the search for the lowest path, which is many r²SCAN relaxations and elastic bands, in our DFT code, 3 runs (129 atoms): 1,031 to 3,914 s each on 16 vCPUs (AMD EPYC, Intel Xeon)."]}